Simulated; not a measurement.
{"formula": "BaMg6In6", "space_group": "Immm", "property": "electric field gradients and quadrupole couplings", "method": {"name": "r²SCAN", "program": "dft", "known_error": "In our tests on 74 crystals, 83 quadrupole couplings of various elements lay typically 10% from the measured ones, and within 25% four times in five, though small ones can be far off."}, "notes": ["The gradients are for atoms at rest. Vzz is the tensor's principal value of largest size. A coupling is the size of eQVzz/h, for the isotope's tabulated quadrupole moment Q (Stone, IAEA, INDC(NDS)-0833, 2021). A site's number counts its element's sites in the structure's order.", "Spin–orbit coupling is left out, which can move the gradients at and beside In. In our tests it moved some heavy elements' by next to nothing, and Bi's in Bi₂Se₃ by over half."], "caution": "Some of these results are doubtful; see the notes after them.", "values": {"sites": {"Ba": {"Vzz_1e21_V_per_m2": -2.57, "asymmetry": 0.43, "isotope": "137Ba", "quadrupole_coupling_size_MHz": 14.7, "highest_NQR_line_MHz": 7.57}, "Mg1": {"Vzz_1e21_V_per_m2": -0.28, "asymmetry": 0.28, "isotope": "25Mg", "quadrupole_coupling_size_MHz": 1.35, "highest_NQR_line_MHz": 0.4}, "Mg2": {"Vzz_1e21_V_per_m2": -0.39, "asymmetry": 0.52, "isotope": "25Mg", "quadrupole_coupling_size_MHz": 1.87, "highest_NQR_line_MHz": 0.536}, "In1": {"Vzz_1e21_V_per_m2": -9.38, "asymmetry": 0.41, "Vzz_axis": "along b (towards a neighbouring In)", "isotope": "115In", "quadrupole_coupling_size_MHz": 175, "highest_NQR_line_MHz": 28.8}, "In2": {"Vzz_1e21_V_per_m2": -14.0, "asymmetry": 0.97, "isotope": "115In", "quadrupole_coupling_size_MHz": 261, "highest_NQR_line_MHz": 40.0}, "In3": {"Vzz_1e21_V_per_m2": 11.9, "asymmetry": 0.79, "Vzz_axis": "along c", "isotope": "115In", "quadrupole_coupling_size_MHz": 222, "highest_NQR_line_MHz": 35.0}}}, "structure": {"cell": {"a": 6.244, "b": 9.969, "c": 10.476}, "sites": [["Ba", "2a", 0, 0, 0], ["Mg", "4h", 0, 0.2635, 0.5], ["Mg", "8k", 0.25, 0.25, 0.25], ["In", "4g", 0, 0.3525, 0], ["In", "4i", 0, 0, 0.3493], ["In", "4j", 0.5, 0, 0.1909]], "relaxed_in": "r²SCAN", "starting_structure": "a calculated one from the Alexandria database"}, "ground_state": {"method": "r²SCAN", "program": "dft", "energy_above_hull_meV_per_atom": 30, "magnetic_order": "none"}, "notes_on_the_results": {"notes": ["By Löwdin's projections, In1's p orbital along the axis of Vzz holds 0.87 electrons, and the two across it 0.83 each on average; In2's p orbital along the axis of Vzz holds 1.17 electrons, and the two across it 0.69 each on average; In3's p orbital along the axis of Vzz holds 0.71 electrons, and the two across it 1.03 each on average. These counts move charge from anions to cations, so they compare only between sites with like neighbours, and to about 0.03 electron. In our tests such counts followed large changes of a gradient, but not always those of about 10%.", "At Ba, Mg1 and Mg2, a coarser mesh of k-points may change the gradient by up to a quarter, or by 0.04 × 10²¹ V/m² where it is small.", "Where the asymmetry is near 1, Vzz's sign and axis say little."]}, "run_times": {"this_property": ["r²SCAN single point with electric field gradients, 2 runs (13 atoms): 11 s (288 k-points) and 15 s (576 k-points) on 16 vCPUs (AMD EPYC).", "r²SCAN single point (13 atoms, 288 k-points): 15 s on 16 vCPUs (AMD EPYC).", "Together these used 11 vCPU-minutes."]}}